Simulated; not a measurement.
{"formula": "Sc2O3", "space_group": "R-3c", "property": "dielectric response", "method": {"name": "r²SCAN perturbation theory, at 0 K", "program": "dft", "known_error": "In our tests against measurements, in r²SCAN, electronic permittivities under 5, in transition metals' compounds, were typically 10% off (4 crystals), and static ones under 20 were 4% off (85, mostly measured at room temperature)."}, "notes": ["The indices and the reflectance, at normal incidence, hold well below the gap and above the vibrations, and the polarisability is by Clausius and Mossotti's relation. A single permittivity is a mean over directions, and the single index and the reflectance follow from the mean electronic permittivity. The principal indices are listed lowest first, and the birefringence is their spread.", "Tensors have x along a and y in the plane of a and b, and a Born tensor is that of the atom at its site's listed position, with a row for each direction of the field.", "The listed frequencies are harmonic, at Γ and transverse, with each degenerate set given once. Stability away from Γ wasn't calculated.", "The remaining notes are on the crystal's structure and ground state.", "The gap in r²SCAN is typically 20 to 30% too narrow, by our tests."], "caution": "The crystal's structure or ground state is in some doubt; see the notes after the results.", "structure": {"cell": {"a": 5.333, "c": 14.222}, "sites": [["Sc", "12c", 0, 0, 0.1441], ["O", "18e", 0.2992, 0, 0.25]], "relaxed_in": "r²SCAN", "starting_structure": "a calculated one from the Materials Project"}, "values": {"static_permittivity": 19.0, "electronic_permittivity": 4.39, "ionic_permittivity": 14.6, "refractive_index": 2.1, "principal_refractive_indices": [2.046, 2.119, 2.119], "birefringence": 0.073, "reflectance_below_the_gap": 0.125, "electronic_polarisability_Å3_per_formula_unit": 7.39, "static_permittivity_tensor": [[19.4, 0, 0], [0, 19.4, 0], [0, 0, 18.2]], "electronic_permittivity_tensor": [[4.49, 0, 0], [0, 4.49, 0], [0, 0, 4.19]], "born_charges_e": [{"site": "Sc", "mean": 3.89, "tensor": [[4.02, 0.05, 0], [-0.05, 4.02, 0], [0, 0, 3.63]]}, {"site": "O", "mean": -2.59, "tensor": [[-2.81, 0, 0], [0, -2.55, 0.68], [0, 0.77, -2.42]]}], "infrared_active_frequencies_cm-1": [265, 295, 314, 408, 456, 488], "permittivity_that_each_adds": [0.02, 3.86, 7.12, 2.56, 0.81, 0.25], "other_optical_frequencies_cm-1": [209, 274, 282, 309, 342, 366, 402, 442, 473, 528, 595, 649], "highest_polar_longitudinal_frequency_cm-1": 729}, "measured": ["Measured on Sc2O3 (Ia-3): electronic permittivity 4 (from n squared).", "Measured on Sc2O3 (Ia-3): electronic permittivity 3.96 (square of refractive index).", "Measured on Sc2O3 (Ia-3): highest zone-centre phonon 669 cm⁻¹ (powder, Raman).", "Measured on Sc2O3 (Ia-3): refractive index 1.9943 (single crystal, at 589.3 nm, small-prism refractometry).", "Measured on Sc2O3 (Ia-3): refractive index 1.91.", "Measured on Sc2O3 (phase not stated): static permittivity 14 (single crystal, 298 K, 50 Hz to 50 kHz).", "Measured on Sc2O3 (Ia-3): static permittivity 14.", "Measured on Sc2O3 (bixbyite, Ia-3): static permittivity 14."], "ground_state": {"method": "r²SCAN", "program": "dft", "energy_above_hull_meV_per_atom": 37, "magnetic_order": "none"}, "notes_on_the_results": {"notes": ["Of the 14.6 that the ions add to the mean permittivity, 7.12 comes from the vibration at 314 cm⁻¹ (kinetic energy 71% O and 29% Sc), 3.86 from that at 295 cm⁻¹ (70% O and 30% Sc) and 2.56 from that at 408 cm⁻¹ (91% O). The polar vibrations' mean frequency, weighted by what each adds and taken over inverse squares, is 326 cm⁻¹.", "The lowest optical vibration's kinetic energy is 99% Sc, and the highest one's 100% O.", "The structure's symmetry forbids piezoelectricity.", "The remaining notes are on the crystal's structure and ground state.", "The crystal lies 37 meV per atom above another structure of this formula, a measured one (COD 4501808) in space group Ia-3."]}, "run_times": {"this_property": ["r²SCAN DFPT Γ-point phonons, permittivity and Born charges with their ground state (10 atoms, 108 k-points, further k-points of its own for the field's response): 42 s on 4 vCPUs (Intel Xeon 6975P-C)."]}}